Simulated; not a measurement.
{"formula": "Co2As", "space_group": "Amm2", "property": "surface energy and work function", "of": {"face": "(1 3 1)", "terminations": ["2 As, with Co at 0.18 Å beneath it as cut", "CoAs, with 3 Co at 0.53 Å beneath it as cut"]}, "method": {"name": "r²SCAN on a slab", "program": "dft", "known_error": "In our r²SCAN tests on four faces of Fe and Ni, work functions were 0.25 to 1.0 eV too low, and Fe's mean surface energy matched measurement; other magnets' are untested."}, "notes": ["The surface stress is rough: in our test on one face of a metal, it went from 0.8 to 1.9 N/m with the mesh and the thickness.", "The moments are sizes, for each element's outermost atoms, however deep those lie. Each is within a sphere whose radius is about 0.4 of its atom's shortest bond, so a change in that bond at the face changes the value by that alone.", "The cut breaks 25.2 Co–As (2.25 to 2.61 Å) and 25.2 Co–Co (2.60 to 2.92 Å) bonds per nm², for the two new faces together.", "The slab's two sides differ, so its energy and stress are their means, and any pair of numbers is in the order of the terminations.", "The slab is bare and stoichiometric. A learned potential (PET-OMat) chose its cut and starting positions, from which r²SCAN relaxed it, with its middle held. A reconstruction may have been missed, and no other thickness was tried.", "The remaining notes are on the crystal's structure and ground state.", "r²SCAN puts the magnetic metals Cr, Fe and Co too low in energy beside many of their compounds, so one that has been made can seem unstable, most of all where that element is among its competing phases.", "r²SCAN can give a metal moments that are too large, or that the real one lacks, and can choose the wrong order."], "caution": "Some of these results are doubtful; see the notes after them.", "structure": {"cell": {"a": 3.572, "b": 10.393, "c": 5.873}, "sites": [["Co", "2a", 0, 0, 0], ["Co", "2b", 0.5, 0, 0.3224], ["Co", "4d", 0, 0.1912, 0.3651], ["Co", "4e", 0.5, 0.1257, 0.7054], ["As", "2a", 0, 0, 0.5848], ["As", "4e", 0.5, 0.17, 0.0767]], "relaxed_in": "r²SCAN", "starting_structure": "a calculated one from the Materials Project", "slab": {"atoms": 90, "thickness_A": 11.5, "surface_cell": {"a": 6.87, "b": 13.91, "gamma": 95.4}}}, "values": {"mean_surface_energy_J_per_m2": 1.2, "work_function_eV": [4.65, 4.61], "mean_tensile_surface_stress_averaged_over_directions_N_per_m": 1.8, "outer_atoms_move_out_from_slab_middle_A": [{"As": {"least": -0.04, "greatest": 0.08}}, {"Co": -0.46, "As": 0.22}], "moment_within_spheres_of_topmost_atoms_μB": [{"Co": 1.74}, {"Co": 1.34}], "their_moment_within_spheres_in_the_crystal_μB": [{"Co": 1.62}, {"Co": 0.36}]}, "ground_state": {"method": "r²SCAN", "program": "dft", "energy_above_hull_meV_per_atom": 136, "magnetic_order": "antiferromagnetic"}, "notes_on_the_results": {"notes": ["The slab was started in the crystal's magnetic order, and no other was tried, but the spins of some Co atoms near a face turned over.", "Another cut of this face gives 1.27 J/m², as the mean of its two sides.", "The remaining notes are on the crystal's structure and ground state.", "The crystal's relaxation began in space group P-62m with 9 atoms in the primitive cell, and didn't keep that symmetry.", "Another structure of this formula, one built by analogy with a form of Co₂P, in space group Pnma, lies 8 meV per atom below the crystal.", "A non-collinear magnetic order, of which none was calculated, is likely to be lower."]}, "run_times": {"this_property": ["The learned potential PET-OMat, first guess at the structure, which DFT may not use (18 atoms): 13 s on 4 vCPUs (AMD EPYC).", "The learned potential PET-OMat, screening and relaxations of candidate slabs, 4 runs (at most 96 atoms): from 57 s (1 face) to 6.2 min (11 faces) on 16 vCPUs, summing to 13 min.", "r²SCAN relaxation in a fixed cell, 4 runs (spin-polarised, cell with vacuum): from 10 min (36 atoms, 77 k-points, 9 steps) to 65 min (90 atoms, 18 k-points, 15 steps) on 16 vCPUs (Intel Xeon), summing to 2.1 h.", "r²SCAN single point, 7 runs (spin-polarised): from 2.1 min (18 atoms, 1,120 k-points) to 33 min (90 atoms, 32 k-points, cell with vacuum) on 16 vCPUs (Intel Xeon), summing to 90 min.", "Together these used 61 vCPU-hours.", "These runs were for 4 cuts of its faces together."]}}